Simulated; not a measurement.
{"step": "SiCl3CH2CHCH2* → SiCl2CH2CHCH2* + Cl*", "face": "PtSi(011)", "about": "Part of a network of reactions for the thermal atomic layer deposition of PtSi on itself. The slab was cut from the crystal at rev-vdW-DF2's lattice (a = 5.657, b = 3.626, c = 5.967 Å), and is 8.2 Å thick, with its lowest 50% of atoms held and Si outermost. In rev-vdW-DF2 it had the lowest surface energy of 37 endings of 9 low-index faces that aren't polar, each in its smallest cell, at chemical potentials midway between those of the film's equilibria with its two neighbouring solids. In rev-vdW-DF2's tests of this slab with Cl, CO and an adatom, a finer k-mesh than the energies' moved an energy of adsorption by up to 0.02 eV (1.4%), and more held layers by 0.11 eV (9.7%), where the percentages are of those energies' mean size.", "method": "Plane-wave PAW DFT in our DFT code. rev-vdW-DF2 made the structures and vibrations, from starts that learned potentials proposed, and r²SCAN+rVV10, optB88-vdW and RPBE are single points on those structures. optB88-vdW is close kin to rev-vdW-DF2, so their agreement shows little, and RPBE has no dispersion, so it binds large fragments too weakly. A star marks what is adsorbed. Each fragment is alone in its cell on a clean face, where a film that grows is crowded and rough. Energies are electronic, with no zero-point energy unless they say so. The slab is Pt48Si48, with its lowest 48 atoms held, in a cell of 1.58 nm² by 27.5 Å, with a dipole correction. Its k-mesh is 2×2 shifted for structures and 2×2 shifted for energies, which are extrapolated from a Gaussian smearing of 0.2 eV. Each energy had a search for lower electronic states. rev-vdW-DF2's also tested for a magnet, and the other methods have spin only where it found one. Wavenumbers are with the slab held still, so by the reduced mass the stretch of a bond to one of its atoms is too low, by up to about half where that atom is much the lighter. Reactants and products are each at their lowest found, and apart, from runs that aren't among those timed here. For a metal complex that any cycle doses, a whole silane, H2, O2, O3 and N2O, that is only among the forms in which it lands from the gas. Free molecules and solids were relaxed in rev-vdW-DF2 too, in cells and meshes of their own, and each method has one cutoff for them and the slab. Atoms count as bonded within 1.22 times the sum of their covalent radii plus 0.1 Å, and hollows of different stacking aren't told apart.", "search": "The learned potential PET-MAD began 18 scans and 40 guesses with the bonds half made, and refined the lowest, which it also tried at 24 other places. Another learned potential climbed from 32 copies of the lowest tops. DFT tried 3 of the lowest paths, and a lower one may exist. Moves between sites and conformers are taken to be faster than the step. One calculator jumped between all these structures, which is the likely cause of any warning on its trajectory's energy.", "known_errors": ["Against 15 barriers of small molecules on Ru, Rh, Ir and NiAl, derived from measurements (three are those of functionals that match molecular beams, one of them RPBE), the mean absolute error was 0.41 eV (46% of the mean size) in rev-vdW-DF2, 0.50 (55%) in r²SCAN+rVV10, 0.35 (39%) in optB88-vdW and 0.16 (18%) in RPBE. On average rev-vdW-DF2 put the 7 from the gas 0.56 eV (77%) too low, the 5 splittings on the surface 0.29 eV (31%) too low and the 3 recombinations 0.28 eV (22%) too high. In rev-vdW-DF2, 29 differences between them of over 0.2 eV (0.87 on average) were 58% off, and 86% had the right sign. So rev-vdW-DF2 missed our pass mark (0.2 eV and 25%, with differences under 50% off and 85% right in sign). RPBE met it. Trends between faces are barely tested. No measured case had a halogen, a precursor or a large ligand, or was on Mo or a silicide.", "A random 162 steps were searched again on PET-MAD alone, about three times as hard and from another seed. In rev-vdW-DF2 its top was over 0.1 eV lower (about 14% of a typical barrier) in 24, and that much higher in 11. Only 10 of the lower ones were converged saddles that lead to the products, and those were at most 0.5 eV lower.", "As a test of the program alone, VASP made r²SCAN+rVV10 single points on the same structures for 1099 steps of smaller fragments without spin. Its barriers differed from our DFT code's by a mean 0.004 eV (0.6% of their mean size), and by at most 0.03."], "outcome": "The top is a saddle that was converged on DFT's forces, with a negative curvature along its mode. DFT relaxations from its two sides gave the structures before and after it. Those could stop at 0.05 eV/Å, so either may be a shelf and no true minimum.", "top_above_the_reactants_eV": {"rev-vdW-DF2": 0.93, "r²SCAN+rVV10": 0.96, "optB88-vdW": 0.97, "RPBE": 1.15, "range": "0.22 eV, 22% of their mean size (0.04 eV without RPBE)"}, "top_above_the_free_molecule_eV": {"rev-vdW-DF2": -0.86, "r²SCAN+rVV10": -1.16, "optB88-vdW": -0.86, "RPBE": 0.41, "range": "1.57 eV, 191% of their mean size (0.30 eV without RPBE)", "signs": "differ, but only by RPBE's"}, "reaction_energy_eV": {"rev-vdW-DF2": -1.04, "r²SCAN+rVV10": -1.19, "optB88-vdW": -0.93, "RPBE": -0.64, "range": "0.55 eV, 58% of their mean size (0.26 eV without RPBE)", "signs": "agree"}, "rates": {"about": "By transition-state theory, at kT/h over the highest in free energy of the top and the two sides, with no tunnelling, diffusion or count of equivalent paths. Where two fragments meet, a constant is per site, and is to be multiplied by both coverages. The adsorbate's atoms vibrate harmonically on a rigid slab, with imaginary modes and those under 50 cm⁻¹ raised to that, which understates the entropy of what is loosely bound.", "°C": [200, 300, 400], "forward": {"rev-vdW-DF2_zero_point_change_to_the_top_eV": -0.04, "rev-vdW-DF2_prefactor_over_the_top_at_300_°C_per_s": "6.0e+12", "log10_rate_constant_per_s": {"rev-vdW-DF2": [3.3, 5.0, 6.2], "r²SCAN+rVV10": [2.9, 4.7, 5.9], "optB88-vdW": [2.8, 4.6, 5.9], "RPBE": [1.0, 3.1, 4.5], "range": [2.3, 1.9, 1.7], "range_without_RPBE": [0.5, 0.4, 0.3]}}, "backward": {"rev-vdW-DF2_zero_point_change_to_the_top_eV": -0.02, "rev-vdW-DF2_prefactor_over_the_top_at_300_°C_per_s": "1.2e+13", "log10_rate_constant_per_s": {"rev-vdW-DF2": [-7.8, -4.1, -1.5], "r²SCAN+rVV10": [-9.7, -5.7, -2.9], "optB88-vdW": [-7.1, -3.6, -1.1], "RPBE": [-5.8, -2.5, -0.2], "range": [3.9, 3.2, 2.7], "range_without_RPBE": [2.6, 2.1, 1.8]}}, "from_the_gas": {"about": "Of an ideal gas that is trapped at every collision, and then either leaves or takes this step, on 15 sites a nm².", "collisions_per_site_and_s_at_10_Pa": [6100.0, 5500.0, 5100.0], "log10_chance_per_collision": {"rev-vdW-DF2": [0.0, -0.1, -0.4], "r²SCAN+rVV10": [0.0, 0.0, 0.0], "optB88-vdW": [0.0, -0.1, -0.4], "RPBE": [-11.2, -10.4, -9.7], "range": [11.2, 10.4, 9.7], "range_without_RPBE": [0.0, 0.1, 0.4]}}}, "in_rev-vdW-DF2": {"apart": {"SiCl3CH2CHCH2*": "C to 1 Si (×2)", "SiCl2CH2CHCH2*": "C to 1 Si (×2); Si to 1 Pt; Cl to 1 Si", "Cl*": "Cl to 1 Si"}, "along_the_path": {"before": {"eV_against_the_top_on_the_structures_mesh": -0.79, "parting_Si9–Cl10_Å": 2.06, "bonded": "C to 1 Si (×2)"}, "top": {"eV_against_the_top_on_the_structures_mesh": 0.0, "parting_Si9–Cl10_Å": 2.63, "bonded": "C to 1 Si (×2); Cl to 1 Si"}, "after": {"eV_against_the_top_on_the_structures_mesh": -1.58, "parting_Si9–Cl10_Å": 3.7, "bonded": "C to 1 Si (×2); Si to 1 Pt; Cl to 1 Si"}}, "at_the_top": {"bonds_to_the_slab_Å": {"C1–Si(s)": [1.95], "C4–Si(s)": [1.95], "Cl10–Si(s)": [2.19]}, "own_bonds_Å": {"C1–C4": 1.57, "C4–C6": 1.53, "C6–Si9": 1.9, "Si9–Cl10": 2.63, "Si9–Cl11": 2.07, "Si9–Cl12": 2.06}, "bader_charge_e": -1.52, "bader_charges_e": {"C1": -0.61, "C4": -0.56, "C6": -0.65, "Si9": 2.25, "Cl10": -0.66, "Cl11": -0.72, "Cl12": -0.73}, "work_function_eV": {"clean": 5.07, "with_it": 4.64}, "moment_of_the_cell_μB": 0.22, "largest_move_of_a_slab_atom_Å": 0.25, "wavenumbers_cm-1": "123i 32 51 61 68 94 109 156 162 184 212 268 309 403 417 496 524 578 642 699 717 857 999 1021 1071 1092 1156 1186 1267 1367 1384 2895 2920 2928 2962 2992", "structure_Å": "C1 0.00 0.00 1.73; H2 0.75 0.32 2.47; H3 -0.97 0.41 2.04; C4 -0.05 -1.57 1.69; H5 0.99 -1.93 1.74; C6 -0.83 -2.20 2.84; H7 -0.65 -1.68 3.80; H8 -0.52 -3.25 2.98; Si9 -2.72 -2.27 2.77; Cl10 -3.70 -4.59 2.01; Cl11 -3.31 -2.86 4.67; Cl12 -3.61 -0.42 2.54; Si(s) 0.44 0.77 -0.01; Si(s) -0.64 -2.22 -0.06; Si(s) -3.21 -4.92 -0.10"}}, "notes": ["SiCl3CH2CHCH2* is taken as it lands from the gas, with no full bond from its Si to the slab. A form with one may be much lower, and may be the one in which it lands on another face."], "run_times": ["a search for a fragment's poses with the learned potential PET-MAD (108 atoms): 1,426 s on 16 vCPUs (Intel Xeon).", "a search for a step's saddles with the learned potential PET-MAD (108 atoms): 1,971 s on 16 vCPUs (Intel Xeon).", "rev-vdW-DF2 search for a saddle and its ends in our DFT code, with the learned potential PET-MAD choosing the steps (108 atoms): 1,329 s on 16 vCPUs (AMD EPYC).", "rev-vdW-DF2 relaxation of a slab in our DFT code (96 atoms): 43 s on 16 vCPUs (AMD EPYC).", "rev-vdW-DF2 single point on a slab in our DFT code, with a search for lower electronic states, 3 runs (96 to 108 atoms): 36 to 807 s each on 16 vCPUs (AMD EPYC, Intel Xeon).", "r²SCAN+rVV10 single point on a slab in our DFT code, with a search for lower electronic states, 2 runs (96 to 108 atoms): 139 to 633 s each on 16 vCPUs (AMD EPYC, Intel Xeon).", "optB88-vdW single point on a slab in our DFT code, with a search for lower electronic states, 2 runs (96 to 108 atoms): 39 to 335 s each on 16 vCPUs (AMD EPYC).", "RPBE single point on a slab in our DFT code, with a search for lower electronic states, 2 runs (96 to 108 atoms): 25 to 553 s each on 16 vCPUs (AMD EPYC, Intel Xeon).", "searches for saddles and their ends with a learned potential, and not DFT (108 atoms): 10 s on one shared H100.", "rev-vdW-DF2 force constants of an adsorbate by finite differences in our DFT code, 2 runs (108 atoms): 973 to 1,098 s each on 16 vCPUs (AMD EPYC)."]}